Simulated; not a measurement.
{"formula": "C13H12ClCuN9S", "space_group": "Cmc2_1", "property": "band gap", "method": {"name": "HSE06, without phonons or spin–orbit coupling", "program": "dft", "known_error": "In our tests on 44 magnetic insulators of 3d metals, HSE06 missed the measured gap, mostly an edge of absorption, by 0.7 eV on average, and was usually too wide."}, "notes": ["The least direct gap is taken within one spin.", "Excitations within a partly filled d shell can absorb light far below this gap.", "Coordinates of k are in the reciprocal axes of the conventional cell.", "The remaining notes are on the crystal's structure and ground state.", "r²SCAN+rVV10 can choose the wrong magnetic order, or give one to a crystal that really has none."], "caution": "The crystal's structure or ground state is in some doubt; see the notes after the results.", "structure": {"cell": {"a": 12.88, "b": 9.09, "c": 12.76}, "sites": [["Cu", "4a", 0, 0.1036, -0.0027], ["C", "4a", 0, 0.1588, 0.3088], ["C", "8b", 0.1359, 0.0947, 0.6541], ["C", "8b", 0.1414, 0.3374, 0.8699], ["C", "8b", 0.2096, 0.1792, 0.9759], ["C", "8b", 0.2083, 0.0652, 0.0525], ["C", "8b", 0.2411, 0.1045, 0.6691], ["C", "8b", 0.2471, 0.3541, 0.8645], ["N", "4a", 0, 0.0581, 0.367], ["N", "8b", 0.1161, 0.0116, 0.0809], ["N", "8b", 0.1186, 0.2275, 0.9397], ["N", "8b", 0.2111, 0.2473, 0.4319], ["N", "8b", 0.2145, 0.5023, 0.6044], ["H", "8b", 0.0759, 0.1585, 0.6906], ["H", "8b", 0.0827, 0.4008, 0.8301], ["H", "8b", 0.1341, 0.2642, 0.4482], ["H", "8b", 0.1365, 0.481, 0.5934], ["H", "8b", 0.2043, 0.0718, 0.3205], ["H", "8b", 0.2118, 0.3266, 0.2185], ["S", "4a", 0, 0.2989, 0.2291], ["Cl", "4a", 0, 0.3841, 0.5353]], "relaxed_in": "r²SCAN+rVV10", "starting_structure": "a measured one from the Crystallography Open Database"}, "values": {"band_gap_eV": 3.09, "gap_type": "indirect, but nearly direct", "valence_top_at": "Γ", "conduction_bottom_at": "zone-boundary point k = (0.5, 0.5, 0)", "least_direct_gap_eV": 3.1, "least_direct_gap_at": "Γ", "sizes_of_the_largest_moments_within_atomic_spheres_μB": {"Cu": 0.76}}, "ground_state": {"method": "r²SCAN+rVV10", "program": "dft", "energy_above_hull_meV_per_atom": 192, "band_gap_eV": 1.37, "magnetic_order": "ferromagnetic", "kind_of_order_is_decided_in_this_method": false}, "notes_on_the_results": {"notes": ["Both edges belong to the minority spin.", "The remaining notes are on the crystal's structure and ground state.", "The magnetic order is undecided, since the lowest states are too close to rank with confidence."]}, "run_times": {"this_property": ["HSE06 single point with band energies (74 atoms, 16 k-points, bands at 5 k-points, spin-polarised): 2.9 min on 32 vCPUs (Intel Xeon)."]}}